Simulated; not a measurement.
{"subject": "A step of wet etching: the Si–N bond of SiF₃–N(CH₃)SiH₃, attacked in water by OH⁻, with 3 further water molecules", "context": "The cluster is a free molecule that stands for one site of SiCN, with no lattice to hold it. The etchant is met in TMAH, KOH and ammonia baths. Clusters and etchants are crossed systematically, so this needn't be a workable etch, and one step's rate isn't a film's etch rate.", "cluster_smiles": "C[N:2]([SiH3])[Si:1](F)(F)F", "etchant_smiles": "[OH-:3]", "numbered_atoms": "1 is the centre, 2 leaves it, and 3 or an atom like it attacks. Protons on N, O, S and halogens are free to move, so the names are of the starting forms.", "total_charge": -1, "method": {"search": "A learned potential (OrbMol-v2), with a correction for the solvent that we fitted to DFT, searched at random for the complexes, intermediates and saddles, with protons passing directly or by way of the other molecules. It kept only paths on which the named etchant breaks the named bond, though a water may bind the centre too, and which leave the cluster's other bonds whole. So an attack by another of the molecules, on another bond or on a capping group may be faster. Most of that search ran on a quicker network that we taught to copy the potential, which then refined the lowest. All structures are closed shells, so no path by way of radicals, or of the solid's own electrons and holes, was searched.", "structures_and_vibrations": "B3LYP-D4 in PySCF, in a C-PCM continuum of water with SMD's radii (but at least 2 Å for metals), then converged the lowest candidates, followed each saddle downhill to both its ends by relaxations in short steps, and gave the vibrations, by differences of its forces. Its basis is def2-SVP on H to F, and def2-TZVP on heavier atoms without the main groups' f functions, with diffuse functions on N, chalcogens and halogens. Every structure, vibration and energy here is from DFT or beyond. ", "energies": "Final energies are single points by PySCF, in the def2-TZVPD basis with density fitting, in SMD's continuum of water at 25 °C, with SMD18's radii for Br and I and at least 2 Å for each metal. Elements past Kr have def2's scalar-relativistic core potentials, and there is no other relativity, no spin–orbit coupling and no counterpoise correction. The second continuum is C-PCM, with 1.2 times the van der Waals radii (1.32 Å for H, and at least 2.4 Å for metals) and no surface tensions. The values in a vacuum are on the same structures. There most ions with two or more negative charges don't bind their last electrons, which only the basis holds in. CCSD(T) is a composite estimate of its basis limit in a vacuum, with ωB97M-V's solvation energy added: Hartree–Fock in quadruple zeta, MP2's correlation extrapolated from triple and quadruple zeta (both by PySCF), and Psi4's DLPNO-CCSD(T) less its local MP2 in triple zeta, with its normal cut-offs, but for a tight one on pairs and looser ones on triples. The bases are jun-cc-pV(n+d)Z for H, B to F and Al to Cl, cc-pwCVnZ for the d block, and aug-cc-pwCVnZ less its highest diffuse shell for the heavier p block, with core potentials from Cu on. The d block's outer cores and the heavier p block's d shells are correlated, and other cores are frozen. On 14 small reactions of ours, the local approximation was 0.014 eV (0.6% of their mean size) from canonical CCSD(T) on average, and at most 0.04 eV (3%), and bound every complex a little too weakly. ωB97M-V was repeated in def2-QZVPPD, as a check of the basis. Psi4 repeated ωB97M-V as a second code, with PCMSolver's IEF-PCM on the same spheres, in the median of five tilings. It began from PySCF's orbitals in a small basis, and took from PySCF SMD's surface tensions and any core potentials' integrals.", "charges_and_bond_orders": "Charges, Wiberg's bond orders (both in intrinsic atomic orbitals) and frontier levels are ωB97M-V's in SMD. Atoms are numbered by their lines in that point's own structure, and angles are in degrees.", "free_energies": "A free energy adds to each method's energy the zero-point and thermal terms of a rigid rotor and harmonic oscillator, with Grimme's free-rotor entropy for soft modes, at 1 mol/L. Each state is the lowest arrangement that was found for it, with no symmetry number or entropy of conformers, so values are for one bond. Changes of conformer and of hydrogen bonds, the moves of protons away from an intermediate's centre or within the reactants' and products' complexes, and a metal's uptake of water are all taken to be fast.", "barriers_and_rates": "The barrier is the largest rise in free energy along the path, from the separate reactants, their complex, or any intermediate that is reached before that rise's top. B3LYP-D4, with estimated thermal terms, judges which minima off the path are so reached. But where such a minimum seemed deep enough to raise the barrier, and its way in lay within about 30 kJ/mol of that top, ωB97M-V at 25 °C settles it for all methods. Every method's barrier is along the path that is lowest by ωB97M-V, which needn't be its own lowest. Rates are Eyring's, with no tunnelling or recrossing. The continuum is that of pure water at 25 °C at every temperature, which is a rough stand-in for a hot or concentrated bath, and its own entropy is counted in the energy. Bringing molecules together costs a gas's entropy here, so a barrier from the separate reactants probably grows too fast with temperature, by roughly 15 kJ/mol in 100 K, and these rates give no reliable activation energy."}, "known_errors": "These calculations missed their check against measurements, in every method. On 31 measured rates of molecules in water, ωB97M-V's barriers are 13 kJ/mol (17%) off on average, which is over a hundredfold in rate. It orders 49 of 53 clearly different pairs of molecules' rates rightly, but its differences are about as far off as the measured ones are large. Against 19 etch rates of Si, Ge and their compounds, each taken as one site's barrier, it's 27 kJ/mol (30%) off, and orders only 16 of 21 clear pairs rightly, so it doesn't predict selectivities. Its 22 activation energies are 30 kJ/mol (51%) too low on average. No molecule tested an oxidation, fluoride's attack on Si, or any bond of Si or Ge but Si–O, and nothing tested HfO₂, ZrO₂, a low-k film or any III–V compound but AlN. For Si–N bonds, ωB97M-V's barriers are 38 kJ/mol (40%) too low on average against six etch rates of silicon nitride, and they wrongly make it faster than silica in dilute HF. Water's own path also runs in such a bath, so a barrier above water's doesn't mean that this etchant slows the step. In our own tests, three new searches in place of the one, with an earlier and less thorough way of following them up, moved 102 barriers by 4 kJ/mol (6%) on average, 13 of them by over 10, and by at most 26. Converging and vibrating the structures again in a triple-zeta basis on every atom moved 21 smaller cases' barriers by 1.2 kJ/mol (1.4%) on average, and by at most 4. The forces leave out the grid's response. Adding it, on a finer grid, moved 34 structures' free energies by 0.3 kJ/mol on average (0.4% of a typical barrier), and by at most 3.", "separate_reactants": {"about": "The zero of every level is the cluster alone at 1 mol/L, and the etchant together with its waters at 1 mol/L, each in the continuum.", "cluster": {"centre": "Si4", "centre's_charge": 2.08, "centre's_neighbours": [{"atoms": "Si4–N2", "group": "N(C)(Si), which leaves", "length_ang": 1.668, "bond_order": 0.84, "charge": -1.05, "hydrogen_bonds_accepted": 0}, {"atoms": "Si4–F5", "group": "F", "length_ang": 1.59, "bond_order": 0.66, "charge": -0.57, "hydrogen_bonds_accepted": 0, "angle_from_the_leaving_atom": 112}, {"atoms": "Si4–F6", "group": "F", "length_ang": 1.596, "bond_order": 0.65, "charge": -0.57, "hydrogen_bonds_accepted": 0, "angle_from_the_leaving_atom": 114}, {"atoms": "Si4–F7", "group": "F", "length_ang": 1.596, "bond_order": 0.65, "charge": -0.57, "hydrogen_bonds_accepted": 0, "angle_from_the_leaving_atom": 114}], "highest_filled_eV": -10.039, "lowest_empty_eV": 0.793, "imaginary_modes_counted_as_real_per_cm": ["41i"]}, "etchant_with_its_waters": {"molecules": "OH⁻ + 3 H₂O", "highest_filled_eV": -9.85}}, "mechanism": "associative: the centre takes a new group, and the bond breaks afterwards", "lowest_path_found": [{"point": "the reactants' complex", "molecules": "Si₂CH₆NF₃ + OH⁻ + 3 H₂O", "free_energy_at_25_C_kJ_per_mol": {"ωB97M-V": 33.0, "PBE0-D3(BJ)": 36.9, "r²SCAN-D4": 31.5, "LC-ωPBE-D3(BJ)": 37.2, "CCSD(T)": 37.8, "ωB97M-V in C-PCM": 39.7}, "energy_without_thermal_terms_by_ωB97M-V_kJ_per_mol": -26.4, "centre": "Si4", "centre's_charge": 2.06, "centre's_neighbours": [{"atoms": "Si4–N2", "group": "N(C)(Si), which leaves", "length_ang": 1.669, "bond_order": 0.83, "charge": -1.05, "hydrogen_bonds_accepted": 0}, {"atoms": "Si4–F5", "group": "F", "length_ang": 1.603, "bond_order": 0.64, "charge": -0.58, "hydrogen_bonds_accepted": 0, "angle_from_the_leaving_atom": 111}, {"atoms": "Si4–F6", "group": "F", "length_ang": 1.59, "bond_order": 0.66, "charge": -0.57, "hydrogen_bonds_accepted": 0, "angle_from_the_leaving_atom": 113}, {"atoms": "Si4–F7", "group": "F", "length_ang": 1.594, "bond_order": 0.65, "charge": -0.57, "hydrogen_bonds_accepted": 0, "angle_from_the_leaving_atom": 117}], "imaginary_modes_counted_as_real_per_cm": ["84i"]}, {"point": "saddle 1", "what": "Between the two ends of its descents, Si4–O10 forms and H21 moves from O10 to O8.", "unstable_mode_per_cm": "55i", "that_mode_mostly_changes": ["Si4–O10"], "free_energy_at_25_C_kJ_per_mol": {"ωB97M-V": 36.5, "PBE0-D3(BJ)": 42.0, "r²SCAN-D4": 35.4, "LC-ωPBE-D3(BJ)": 42.4, "CCSD(T)": 43.5, "ωB97M-V in C-PCM": 37.0}, "energy_without_thermal_terms_by_ωB97M-V_kJ_per_mol": -23.3, "centre": "Si4", "centre's_charge": 2.03, "centre's_neighbours": [{"atoms": "Si4–N2", "group": "N(C)(Si), which leaves", "length_ang": 1.677, "bond_order": 0.82, "charge": -1.05, "hydrogen_bonds_accepted": 0}, {"atoms": "Si4–F5", "group": "F", "length_ang": 1.618, "bond_order": 0.61, "charge": -0.59, "hydrogen_bonds_accepted": 0, "angle_from_the_leaving_atom": 107}, {"atoms": "Si4–F6", "group": "F", "length_ang": 1.603, "bond_order": 0.63, "charge": -0.56, "hydrogen_bonds_accepted": 0, "angle_from_the_leaving_atom": 119}, {"atoms": "Si4–F7", "group": "F", "length_ang": 1.594, "bond_order": 0.65, "charge": -0.57, "hydrogen_bonds_accepted": 0, "angle_from_the_leaving_atom": 117}, {"atoms": "Si4–O10", "group": "OH₂", "length_ang": 2.601, "bond_order": 0.12, "charge": -0.81, "hydrogen_bonds_accepted": 0, "angle_from_the_leaving_atom": 84}], "other_changing_bonds": [{"atoms": "O8–H21", "length_ang": 1.546, "bond_order": 0.2}, {"atoms": "O10–H21", "length_ang": 1.028, "bond_order": 0.66}]}, {"point": "intermediate 1", "what": "an adduct", "molecules": "Si₂CH₇NOF₃⁻ + 3 H₂O", "free_energy_at_25_C_kJ_per_mol": {"ωB97M-V": -68.5, "PBE0-D3(BJ)": -58.1, "r²SCAN-D4": -63.1, "LC-ωPBE-D3(BJ)": -63.9, "CCSD(T)": -60.7, "ωB97M-V in C-PCM": -67.2}, "energy_without_thermal_terms_by_ωB97M-V_kJ_per_mol": -152.2, "centre": "Si4", "centre's_charge": 1.94, "centre's_neighbours": [{"atoms": "Si4–N2", "group": "N(C)(Si), which leaves", "length_ang": 1.734, "bond_order": 0.74, "charge": -1.03, "hydrogen_bonds_accepted": 0}, {"atoms": "Si4–F5", "group": "F", "length_ang": 1.648, "bond_order": 0.58, "charge": -0.61, "hydrogen_bonds_accepted": 0, "angle_from_the_leaving_atom": 120}, {"atoms": "Si4–F6", "group": "F", "length_ang": 1.718, "bond_order": 0.47, "charge": -0.63, "hydrogen_bonds_accepted": 0, "angle_from_the_leaving_atom": 90}, {"atoms": "Si4–F7", "group": "F", "length_ang": 1.725, "bond_order": 0.48, "charge": -0.63, "hydrogen_bonds_accepted": 1, "angle_from_the_leaving_atom": 94}, {"atoms": "Si4–O8", "group": "OH", "length_ang": 1.688, "bond_order": 0.67, "charge": -0.88, "hydrogen_bonds_accepted": 1, "angle_from_the_leaving_atom": 124}]}, {"point": "saddle 2", "what": "Between the two ends of its descents, H24 moves from O9 to N2.", "unstable_mode_per_cm": "996i", "that_mode_mostly_changes": ["O9–H24", "N2–H24"], "free_energy_at_25_C_kJ_per_mol": {"ωB97M-V": -19.5, "PBE0-D3(BJ)": -19.1, "r²SCAN-D4": -29.8, "LC-ωPBE-D3(BJ)": -20.8, "CCSD(T)": -12.0, "ωB97M-V in C-PCM": -21.5}, "energy_without_thermal_terms_by_ωB97M-V_kJ_per_mol": -87.0, "centre": "Si4", "centre's_charge": 1.97, "centre's_neighbours": [{"atoms": "Si4–N2", "group": "NH(C)(Si), which leaves", "length_ang": 1.898, "bond_order": 0.51, "charge": -0.9, "hydrogen_bonds_accepted": 0}, {"atoms": "Si4–F5", "group": "F", "length_ang": 1.649, "bond_order": 0.57, "charge": -0.61, "hydrogen_bonds_accepted": 0, "angle_from_the_leaving_atom": 89}, {"atoms": "Si4–F6", "group": "F", "length_ang": 1.696, "bond_order": 0.53, "charge": -0.65, "hydrogen_bonds_accepted": 0, "angle_from_the_leaving_atom": 172}, {"atoms": "Si4–F7", "group": "F", "length_ang": 1.657, "bond_order": 0.56, "charge": -0.6, "hydrogen_bonds_accepted": 0, "angle_from_the_leaving_atom": 86}, {"atoms": "Si4–O10", "group": "OH", "length_ang": 1.643, "bond_order": 0.76, "charge": -0.93, "hydrogen_bonds_accepted": 0, "angle_from_the_leaving_atom": 97}], "other_changing_bonds": [{"atoms": "N2–H24", "length_ang": 1.259, "bond_order": 0.46}, {"atoms": "O9–H24", "length_ang": 1.264, "bond_order": 0.39}]}, {"point": "intermediate 2", "what": "an adduct", "molecules": "Si₂CH₈NOF₃ + OH⁻ + 2 H₂O", "free_energy_at_25_C_kJ_per_mol": {"ωB97M-V": -25.9, "PBE0-D3(BJ)": -23.4, "r²SCAN-D4": -33.5, "LC-ωPBE-D3(BJ)": -25.6, "CCSD(T)": -18.5, "ωB97M-V in C-PCM": -26.1}, "energy_without_thermal_terms_by_ωB97M-V_kJ_per_mol": -96.8, "centre": "Si4", "centre's_charge": 1.98, "centre's_neighbours": [{"atoms": "Si4–N2", "group": "NH(C)(Si), which leaves", "length_ang": 2.015, "bond_order": 0.4, "charge": -0.8, "hydrogen_bonds_accepted": 0}, {"atoms": "Si4–F5", "group": "F", "length_ang": 1.64, "bond_order": 0.58, "charge": -0.6, "hydrogen_bonds_accepted": 0, "angle_from_the_leaving_atom": 86}, {"atoms": "Si4–F6", "group": "F", "length_ang": 1.682, "bond_order": 0.54, "charge": -0.64, "hydrogen_bonds_accepted": 0, "angle_from_the_leaving_atom": 171}, {"atoms": "Si4–F7", "group": "F", "length_ang": 1.647, "bond_order": 0.56, "charge": -0.6, "hydrogen_bonds_accepted": 0, "angle_from_the_leaving_atom": 84}, {"atoms": "Si4–O10", "group": "OH", "length_ang": 1.609, "bond_order": 0.85, "charge": -0.99, "hydrogen_bonds_accepted": 0, "angle_from_the_leaving_atom": 94}]}, {"point": "saddle 3", "what": "Between the two ends of its descents, H21 moves from O10 to O9.", "unstable_mode_per_cm": "252i", "that_mode_mostly_changes": ["O9–H21", "O10–H21"], "free_energy_at_25_C_kJ_per_mol": {"ωB97M-V": -28.3, "PBE0-D3(BJ)": -25.9, "r²SCAN-D4": -36.2, "LC-ωPBE-D3(BJ)": -28.1, "CCSD(T)": -20.2, "ωB97M-V in C-PCM": -28.2}, "energy_without_thermal_terms_by_ωB97M-V_kJ_per_mol": -96.0, "note": "By ωB97M-V, with the thermal terms, it lies under a neighbouring minimum, and so is no barrier from that side.", "centre": "Si4", "centre's_charge": 1.97, "centre's_neighbours": [{"atoms": "Si4–N2", "group": "NH(C)(Si), which leaves", "length_ang": 2.026, "bond_order": 0.39, "charge": -0.8, "hydrogen_bonds_accepted": 0}, {"atoms": "Si4–F5", "group": "F", "length_ang": 1.641, "bond_order": 0.58, "charge": -0.6, "hydrogen_bonds_accepted": 0, "angle_from_the_leaving_atom": 86}, {"atoms": "Si4–F6", "group": "F", "length_ang": 1.684, "bond_order": 0.54, "charge": -0.64, "hydrogen_bonds_accepted": 0, "angle_from_the_leaving_atom": 170}, {"atoms": "Si4–F7", "group": "F", "length_ang": 1.648, "bond_order": 0.56, "charge": -0.6, "hydrogen_bonds_accepted": 0, "angle_from_the_leaving_atom": 84}, {"atoms": "Si4–O10", "group": "OH", "length_ang": 1.603, "bond_order": 0.87, "charge": -1.01, "hydrogen_bonds_accepted": 0, "angle_from_the_leaving_atom": 94}], "other_changing_bonds": [{"atoms": "O9–H21", "length_ang": 1.326, "bond_order": 0.34}, {"atoms": "O10–H21", "length_ang": 1.115, "bond_order": 0.52}]}, {"point": "intermediate 3", "what": "an adduct", "molecules": "Si₂CH₇NOF₃⁻ + 3 H₂O", "free_energy_at_25_C_kJ_per_mol": {"ωB97M-V": -43.2, "PBE0-D3(BJ)": -36.8, "r²SCAN-D4": -43.5, "LC-ωPBE-D3(BJ)": -40.9, "CCSD(T)": -36.1, "ωB97M-V in C-PCM": -45.2}, "energy_without_thermal_terms_by_ωB97M-V_kJ_per_mol": -119.7, "centre": "Si4", "centre's_charge": 1.95, "centre's_neighbours": [{"atoms": "Si4–N2", "group": "NH(C)(Si), which leaves", "length_ang": 2.051, "bond_order": 0.36, "charge": -0.8, "hydrogen_bonds_accepted": 0}, {"atoms": "Si4–F5", "group": "F", "length_ang": 1.645, "bond_order": 0.57, "charge": -0.61, "hydrogen_bonds_accepted": 0, "angle_from_the_leaving_atom": 86}, {"atoms": "Si4–F6", "group": "F", "length_ang": 1.695, "bond_order": 0.53, "charge": -0.64, "hydrogen_bonds_accepted": 0, "angle_from_the_leaving_atom": 171}, {"atoms": "Si4–F7", "group": "F", "length_ang": 1.646, "bond_order": 0.57, "charge": -0.61, "hydrogen_bonds_accepted": 0, "angle_from_the_leaving_atom": 85}, {"atoms": "Si4–O8", "group": "O", "length_ang": 1.59, "bond_order": 0.91, "charge": -1.08, "hydrogen_bonds_accepted": 2, "angle_from_the_leaving_atom": 89}]}, {"point": "saddle 4", "what": "Between the two ends of its descents, Si4–N2 breaks.", "unstable_mode_per_cm": "158i", "that_mode_mostly_changes": ["N2–Si4"], "free_energy_at_25_C_kJ_per_mol": {"ωB97M-V": -48.1, "PBE0-D3(BJ)": -39.0, "r²SCAN-D4": -48.1, "LC-ωPBE-D3(BJ)": -42.6, "CCSD(T)": -42.9, "ωB97M-V in C-PCM": -47.3}, "energy_without_thermal_terms_by_ωB97M-V_kJ_per_mol": -117.2, "note": "By ωB97M-V, with the thermal terms, it lies under a neighbouring minimum, and so is no barrier from that side.", "centre": "Si4", "centre's_charge": 1.97, "centre's_neighbours": [{"atoms": "Si4–N2", "group": "NH(C)(Si), which leaves", "length_ang": 2.287, "bond_order": 0.26, "charge": -0.81, "hydrogen_bonds_accepted": 0}, {"atoms": "Si4–F5", "group": "F", "length_ang": 1.632, "bond_order": 0.58, "charge": -0.59, "hydrogen_bonds_accepted": 0, "angle_from_the_leaving_atom": 81}, {"atoms": "Si4–F6", "group": "F", "length_ang": 1.667, "bond_order": 0.56, "charge": -0.63, "hydrogen_bonds_accepted": 0, "angle_from_the_leaving_atom": 170}, {"atoms": "Si4–F7", "group": "F", "length_ang": 1.627, "bond_order": 0.59, "charge": -0.59, "hydrogen_bonds_accepted": 0, "angle_from_the_leaving_atom": 82}, {"atoms": "Si4–O8", "group": "O", "length_ang": 1.578, "bond_order": 0.95, "charge": -1.05, "hydrogen_bonds_accepted": 3, "angle_from_the_leaving_atom": 88}]}, {"point": "the products' complex", "molecules": "SiH₂O₂F₃⁻ + SiCH₇N + 2 H₂O", "free_energy_at_25_C_kJ_per_mol": {"ωB97M-V": -99.3, "PBE0-D3(BJ)": -91.2, "r²SCAN-D4": -98.7, "LC-ωPBE-D3(BJ)": -95.0, "CCSD(T)": -95.5, "ωB97M-V in C-PCM": -104.0}, "energy_without_thermal_terms_by_ωB97M-V_kJ_per_mol": -178.9, "centre": "Si4", "centre's_charge": 1.99, "centre's_neighbours": [{"atoms": "Si4–N2", "group": "NH(C)(Si), which leaves", "length_ang": 3.943, "bond_order": 0, "charge": -0.84, "hydrogen_bonds_accepted": 1}, {"atoms": "Si4–F5", "group": "F", "length_ang": 1.699, "bond_order": 0.5, "charge": -0.66, "hydrogen_bonds_accepted": 0}, {"atoms": "Si4–F6", "group": "F", "length_ang": 1.649, "bond_order": 0.58, "charge": -0.61, "hydrogen_bonds_accepted": 0}, {"atoms": "Si4–F7", "group": "F", "length_ang": 1.715, "bond_order": 0.5, "charge": -0.66, "hydrogen_bonds_accepted": 0}, {"atoms": "Si4–O8", "group": "OH", "length_ang": 1.685, "bond_order": 0.67, "charge": -0.89, "hydrogen_bonds_accepted": 1}, {"atoms": "Si4–O9", "group": "OH", "length_ang": 1.66, "bond_order": 0.72, "charge": -0.91, "hydrogen_bonds_accepted": 1}]}], "barrier": {"at_25_C_kJ_per_mol": {"ωB97M-V": 49.0, "PBE0-D3(BJ)": 42.0, "r²SCAN-D4": 35.4, "LC-ωPBE-D3(BJ)": 43.1, "CCSD(T)": 48.8, "ωB97M-V in C-PCM": 45.7}, "range_over_the_methods_kJ_per_mol": 13.6, "that_range_as_percent_of_ωB97M-V's_barrier": 28, "by_ωB97M-V_it_runs": "from intermediate 1 to saddle 2", "its_parts_by_ωB97M-V_kJ_per_mol": {"energy_in_a_vacuum": 80.8, "the_continuum": -15.6, "zero_point_energy": -15.4, "thermal_enthalpy": -1.0, "minus_T_times_entropy": 0.3}, "the_same_rise_by_the_structures'_B3LYP-D4_kJ_per_mol": 42.7, "the_same_rise_in_repeats_kJ_per_mol": {"ωB97M-V/def2-QZVPPD": 51.4, "ωB97M-V by Psi4": 49.0}}, "rates": [{"celsius": 25, "barrier_by_ωB97M-V_kJ_per_mol": 49.0, "log10_of_the_rate_per_second_with_1_mol_per_L_of_etchant": {"ωB97M-V": 4.2, "PBE0-D3(BJ)": 5.4, "r²SCAN-D4": 6.6, "LC-ωPBE-D3(BJ)": 5.2, "CCSD(T)": 4.2, "ωB97M-V in C-PCM": 4.8}}, {"celsius": 80, "barrier_by_ωB97M-V_kJ_per_mol": 49.2, "log10_of_the_rate_per_second_with_1_mol_per_L_of_etchant": {"ωB97M-V": 5.6, "PBE0-D3(BJ)": 5.2, "r²SCAN-D4": 6.1, "LC-ωPBE-D3(BJ)": 5.1, "CCSD(T)": 4.9, "ωB97M-V in C-PCM": 5.6}}], "another_path": {"mechanism": "associative: the centre takes a new group, and the bond breaks afterwards", "points": ["the reactants' complex", "saddle 1", "intermediate 1", {"point": "saddle 5", "what": "Between the two ends of its descents, Si4–N2 breaks, H19 moves from O9 to N2 and H22 moves from O10 to O9.", "unstable_mode_per_cm": "962i", "that_mode_mostly_changes": ["O9–H19", "N2–H19"], "free_energy_at_25_C_kJ_per_mol": {"ωB97M-V": -12.2, "PBE0-D3(BJ)": -11.6, "r²SCAN-D4": -22.5, "LC-ωPBE-D3(BJ)": -11.8, "CCSD(T)": -7.0, "ωB97M-V in C-PCM": -18.0}, "energy_without_thermal_terms_by_ωB97M-V_kJ_per_mol": -83.0, "centre": "Si4", "centre's_charge": 1.97, "centre's_neighbours": [{"atoms": "Si4–N2", "group": "NH(C)(Si), which leaves", "length_ang": 1.913, "bond_order": 0.5, "charge": -0.9, "hydrogen_bonds_accepted": 0}, {"atoms": "Si4–F5", "group": "F", "length_ang": 1.641, "bond_order": 0.59, "charge": -0.6, "hydrogen_bonds_accepted": 0, "angle_from_the_leaving_atom": 90}, {"atoms": "Si4–F6", "group": "F", "length_ang": 1.649, "bond_order": 0.56, "charge": -0.59, "hydrogen_bonds_accepted": 0, "angle_from_the_leaving_atom": 88}, {"atoms": "Si4–F7", "group": "F", "length_ang": 1.69, "bond_order": 0.54, "charge": -0.64, "hydrogen_bonds_accepted": 0, "angle_from_the_leaving_atom": 176}, {"atoms": "Si4–O10", "group": "OH", "length_ang": 1.656, "bond_order": 0.73, "charge": -0.92, "hydrogen_bonds_accepted": 1, "angle_from_the_leaving_atom": 93}], "other_changing_bonds": [{"atoms": "N2–H19", "length_ang": 1.244, "bond_order": 0.47}, {"atoms": "O9–H19", "length_ang": 1.272, "bond_order": 0.38}]}, "the products' complex"], "barrier_at_25_C_kJ_per_mol": {"ωB97M-V": 56.3, "PBE0-D3(BJ)": 46.6, "r²SCAN-D4": 40.6, "LC-ωPBE-D3(BJ)": 52.0, "CCSD(T)": 53.7, "ωB97M-V in C-PCM": 49.2}}, "net_reaction": {"about": "That bond's reaction with the neutral reagent, between separate molecules in the continuum with no explicit water, each at 1 mol/L but for water, which is pure. Against eight measured equilibria, ωB97M-V's net reactions are 28 kJ/mol (109%) too favourable for the four in which HF replaces a borate's OH, and 6 (47%) off on average for the rest.", "smiles": "CN([SiH3])[Si](F)(F)F + O >> CN[SiH3] + O[Si](F)(F)F", "free_energy_at_25_C_kJ_per_mol": {"ωB97M-V": -34.7, "PBE0-D3(BJ)": -34.2, "r²SCAN-D4": -38.9, "LC-ωPBE-D3(BJ)": -31.3, "CCSD(T)": -34.7, "ωB97M-V in C-PCM": -38.2}, "energy_without_thermal_terms_by_ωB97M-V_kJ_per_mol": -18.4}, "other_saddles_or_held_points": {"about": "These are the structures' own B3LYP-D4 energies, with no thermal terms, above the reactants' complex. None is on the paths above.", "list": [{"between": ["the products' complex", "an adduct"], "is_a_saddle": true, "energy_kJ_per_mol": -109.2, "changing_bonds_ang": ["N–Si 2.77"]}, {"between": ["intermediate 1", "an adduct"], "is_a_saddle": true, "energy_kJ_per_mol": -61.0, "changing_bonds_ang": ["Si–O 2.45"]}, {"between": ["an adduct", "an adduct"], "is_a_saddle": true, "energy_kJ_per_mol": -47.2, "changing_bonds_ang": ["N–H 1.29", "O–H 1.06", "O–H 1.46", "O–H 1.24"]}, {"between": ["intermediate 1", "an adduct"], "is_a_saddle": true, "energy_kJ_per_mol": -36.8, "changing_bonds_ang": ["N–H 1.30", "Si–O 2.01", "O–H 1.05", "O–H 1.48", "O–H 1.22"]}, {"between": ["intermediate 1", "an adduct"], "is_a_saddle": true, "energy_kJ_per_mol": -26.1, "changing_bonds_ang": ["O–H 1.06", "O–H 1.45", "O–H 1.10", "O–H 1.37"]}, {"between": ["the reactants' complex", "an adduct"], "is_a_saddle": true, "energy_kJ_per_mol": 7.2, "changing_bonds_ang": ["Si–O 2.75"]}]}, "starts_in_the_search": 8337, "series": ["SiF₃ bound to N, in which what changes is the group that leaves", "SiF₃–N(CH₃)SiH₃ with each etchant"], "structures_ang": {"the separate cluster": ["C -1.353 0.656 0.181", "N -0.019 0.011 0.010", "Si -0.064 -1.635 -0.594", "Si 1.324 0.924 0.390", "F 2.676 0.118 0.168", "F 1.345 1.439 1.900", "F 1.455 2.268 -0.460", "H -1.980 0.064 0.866", "H -1.257 1.666 0.606", "H -1.867 0.746 -0.789", "H -0.738 -1.652 -1.915", "H -0.845 -2.475 0.345", "H 1.324 -2.130 -0.708"], "the reactants' complex": ["C -0.394 -1.278 1.448", "N -1.251 -0.315 0.702", "Si -1.899 -0.908 -0.814", "Si -1.471 1.207 1.351", "F -1.931 1.113 2.884", "F -2.614 2.039 0.624", "F -0.186 2.144 1.455", "O 1.899 0.749 -1.060", "O -0.400 1.913 -1.472", "O 2.781 0.633 1.401", "O 2.117 -1.799 -1.586", "H -0.966 -2.183 1.707", "H -0.021 -0.837 2.384", "H 0.480 -1.569 0.844", "H -2.887 0.054 -1.340", "H -0.824 -1.154 -1.803", "H -2.559 -2.209 -0.531", "H 2.568 1.212 -1.586", "H -0.673 1.672 -2.368", "H 0.500 1.457 -1.340", "H 2.052 0.262 1.918", "H 2.425 0.685 0.450", "H 2.017 -0.802 -1.399", "H 1.237 -2.084 -1.869"], "saddle 1": ["C 2.436 -1.050 -0.110", "N 1.609 -0.017 -0.793", "Si 1.711 1.586 -0.104", "Si 0.686 -0.488 -2.112", "F 1.616 -1.470 -3.000", "F -0.550 -1.480 -1.873", "F 0.320 0.639 -3.177", "O -1.666 0.250 1.455", "O -0.936 -2.242 1.095", "O -1.158 0.946 -0.968", "O -4.134 0.777 2.093", "H 3.510 -0.860 -0.262", "H 2.227 -1.056 0.972", "H 2.211 -2.056 -0.490", "H 1.244 2.595 -1.078", "H 3.146 1.822 0.200", "H 0.959 1.704 1.168", "H -1.034 0.700 2.033", "H -1.206 -1.275 1.248", "H -0.813 -2.304 0.137", "H -1.365 0.715 0.012", "H -1.248 1.905 -1.049", "H -4.403 0.094 2.725", "H -3.162 0.565 1.875"], "intermediate 1": ["C 0.503 -0.525 -1.956", "N 0.956 -0.678 -0.561", "Si 2.435 0.100 -0.080", "Si 0.069 -1.603 0.608", "F 0.321 -3.227 0.732", "F 1.323 -1.341 1.754", "F -1.236 -1.927 -0.473", "O -1.005 -0.945 1.731", "O -0.488 1.699 2.254", "O -1.272 2.313 -0.317", "O -3.046 0.206 -0.867", "H 0.366 -1.500 -2.450", "H -0.450 0.022 -2.024", "H 1.247 0.037 -2.538", "H 2.285 1.074 1.033", "H 2.894 0.880 -1.263", "H 3.545 -0.826 0.267", "H -0.637 0.727 2.160", "H 0.474 1.793 2.336", "H -0.946 2.140 0.600", "H -0.506 2.142 -0.886", "H -2.436 0.955 -0.677", "H -1.928 -0.937 1.436", "H -2.471 -0.580 -0.820"], "saddle 2": ["C 0.896 1.280 -0.153", "N -0.203 0.359 -0.562", "Si 0.110 -0.384 -2.149", "Si -1.948 1.077 -0.351", "F -1.496 2.394 -1.235", "F -3.541 1.656 -0.385", "F -2.488 -0.285 -1.124", "O -0.085 0.065 2.995", "O 0.191 -1.587 0.987", "O -1.917 1.177 1.289", "O 2.637 -2.387 0.263", "H 1.108 2.034 -0.927", "H 1.817 0.710 0.039", "H 0.626 1.809 0.770", "H -0.484 0.414 -3.247", "H 1.582 -0.426 -2.332", "H -0.417 -1.764 -2.182", "H 0.079 -0.651 2.304", "H -0.514 -2.245 0.903", "H 1.710 -2.106 0.516", "H -1.172 0.831 1.835", "H 0.756 0.540 3.073", "H 2.838 -1.882 -0.538", "H -0.083 -0.629 0.209"], "intermediate 2": ["C 1.362 -0.077 -0.729", "N -0.110 0.085 -0.928", "Si -0.666 -0.547 -2.526", "Si -0.772 1.936 -0.488", "F 0.359 2.463 -1.551", "F -1.403 3.492 -0.383", "F -2.194 1.396 -1.120", "O 2.420 -1.314 2.527", "O 0.031 -0.202 2.457", "O -0.447 1.800 1.082", "O -1.336 -1.802 0.955", "H 1.907 0.361 -1.576", "H 1.621 -1.143 -0.649", "H 1.671 0.433 0.191", "H -0.614 0.545 -3.518", "H 0.269 -1.627 -2.916", "H -2.031 -1.084 -2.370", "H 1.509 -0.879 2.503", "H -0.861 -1.216 1.638", "H -0.317 -0.031 3.343", "H -0.220 0.918 1.651", "H 2.676 -1.393 1.597", "H -2.276 -1.586 1.042", "H -0.578 -0.528 -0.231"], "saddle 3": ["C 1.373 -0.076 -0.739", "N -0.099 0.080 -0.931", "Si -0.664 -0.548 -2.525", "Si -0.769 1.938 -0.477", "F 0.349 2.465 -1.557", "F -1.410 3.493 -0.381", "F -2.190 1.388 -1.103", "O 2.398 -1.325 2.522", "O 0.015 -0.171 2.455", "O -0.424 1.798 1.082", "O -1.340 -1.819 0.966", "H 1.912 0.371 -1.585", "H 1.640 -1.140 -0.668", "H 1.683 0.431 0.182", "H -0.623 0.546 -3.516", "H 0.269 -1.626 -2.927", "H -2.026 -1.090 -2.362", "H 1.499 -0.874 2.497", "H -0.877 -1.221 1.641", "H -0.327 0.020 3.339", "H -0.207 0.887 1.688", "H 2.660 -1.394 1.593", "H -2.281 -1.602 1.037", "H -0.562 -0.530 -0.230"], "intermediate 3": ["C -1.365 2.170 0.347", "N -0.459 0.999 0.219", "Si 1.175 1.368 -0.427", "Si -1.196 -0.631 -0.785", "F -1.649 0.447 -1.942", "F -2.039 -1.858 -1.594", "F -2.243 -0.745 0.481", "O 0.256 -1.278 -0.763", "O 0.186 -0.133 2.905", "O 1.555 -1.874 -2.967", "O 1.321 -2.137 1.446", "H -0.977 2.891 1.082", "H -1.468 2.675 -0.622", "H -2.358 1.832 0.672", "H 1.435 2.794 -0.092", "H 2.199 0.542 0.238", "H 1.198 1.235 -1.896", "H 0.960 -3.020 1.612", "H -0.622 -0.468 3.321", "H 0.591 -0.922 2.462", "H 1.043 -1.643 -2.132", "H 1.863 -1.023 -3.308", "H 0.907 -1.839 0.571", "H -0.313 0.619 1.172"], "saddle 4": ["C -1.380 0.549 -1.390", "N 0.082 0.750 -1.264", "Si 0.896 1.233 -2.766", "Si 1.059 -1.035 -0.219", "F 2.403 -0.275 -0.750", "F 1.914 -2.375 0.283", "F 0.292 -1.854 -1.396", "O 0.325 -0.590 1.105", "O -0.153 1.937 1.727", "O 1.121 -1.564 3.460", "O -2.129 -1.490 1.728", "H -1.902 1.489 -1.632", "H -1.589 -0.180 -2.186", "H -1.784 0.154 -0.449", "H 2.136 1.961 -2.428", "H 1.186 0.023 -3.565", "H -0.003 2.118 -3.552", "H 0.005 0.972 1.513", "H 0.240 1.460 -0.541", "H -1.111 2.053 1.639", "H 0.765 -0.934 4.103", "H 0.837 -1.204 2.572", "H -1.218 -1.170 1.485", "H -1.993 -2.027 2.522"], "the products' complex": ["C 1.644 1.632 2.154", "N 0.986 1.823 0.852", "Si -0.673 2.348 0.793", "Si 0.494 -2.005 0.043", "F 0.771 -2.761 -1.452", "F 1.549 -3.063 0.741", "F 0.209 -1.333 1.595", "O -1.130 -2.436 -0.085", "O 1.076 -0.572 -0.561", "O -0.270 0.193 -2.901", "O -2.400 -1.610 -2.387", "H 0.987 1.050 2.817", "H 1.882 2.585 2.659", "H 2.578 1.062 2.029", "H -1.033 2.525 -0.633", "H -0.921 3.627 1.518", "H -1.517 1.303 1.420", "H -2.433 -2.355 -3.007", "H -1.659 -2.161 0.678", "H 1.024 0.231 0.030", "H 0.268 -0.042 -2.113", "H -1.048 -0.401 -2.824", "H -1.976 -1.975 -1.574", "H 1.595 2.333 0.208"], "saddle 5": ["C 0.347 -1.052 2.175", "N -0.094 -0.017 1.195", "Si -1.530 0.871 1.741", "Si 1.334 1.016 0.450", "F 2.044 1.094 1.927", "F 0.219 2.169 0.069", "F 2.550 2.024 -0.150", "O 1.199 0.794 -3.321", "O -0.604 -1.435 -0.807", "O 1.727 -0.152 -0.657", "O -1.412 -0.171 -2.974", "H -0.438 -1.813 2.301", "H 1.252 -1.557 1.807", "H 0.574 -0.615 3.158", "H -1.166 2.015 2.610", "H -2.348 -0.079 2.535", "H -2.320 1.329 0.579", "H 1.551 0.518 -2.451", "H -0.458 -0.711 0.229", "H -0.867 -2.326 -0.539", "H 0.266 0.481 -3.289", "H 1.032 -0.850 -0.778", "H -1.686 -0.813 -3.645", "H -1.172 -0.720 -2.166"]}, "run_times": ["search by a learned potential (OrbMol-v2) plus a model of solvation (24 atoms): 505 s on 32 vCPUs (AMD EPYC).", "convergence of saddles, with the descents to their ends, by B3LYP-D4 in C-PCM water, in PySCF, 12 runs (24 atoms): 298 to 728 s each on 8 vCPUs (AMD EPYC).", "relaxation of the lowest candidates by B3LYP-D4 in C-PCM water, in PySCF, 6 runs (24 atoms): 194 to 528 s each on 8 vCPUs (AMD EPYC, Intel Xeon).", "vibrations by B3LYP-D4 in C-PCM water, in PySCF, 11 runs (13 to 24 atoms): 160 to 829 s each on 16 vCPUs (AMD EPYC, Intel Xeon).", "def2-TZVPD single points in PySCF, in four functionals in SMD water, and in ωB97M-V also in C-PCM and a vacuum, 21 runs (3 to 24 atoms): 18 to 961 s each on 4 vCPUs (AMD EPYC, Intel Xeon).", "search by a learned potential (OrbMol-v2) plus a model of solvation, 2 runs (11 to 13 atoms): 49 to 298 s each on 16 vCPUs (AMD EPYC).", "relaxation of the lowest candidates by B3LYP-D4 in C-PCM water, in PySCF, 5 runs (3 to 13 atoms): 16 to 237 s each on 4 vCPUs (AMD EPYC, Intel Xeon).", "vibrations by B3LYP-D4 in C-PCM water, in PySCF, 4 runs (3 to 11 atoms): 7 to 101 s each on 4 vCPUs (AMD EPYC).", "search by a learned potential (OrbMol-v2) plus a model of solvation, 3 runs (3 to 10 atoms): 10 to 93 s each on 4 vCPUs (AMD EPYC).", "ωB97M-V/def2-QZVPPD single point in SMD water, in PySCF, 10 runs (24 atoms): 173 to 313 s each on 16 vCPUs (AMD EPYC, Intel Xeon).", "ωB97M-V/def2-QZVPPD single point in SMD water, in PySCF, 2 runs (11 to 13 atoms): 61 to 150 s each on 4 vCPUs (AMD EPYC)."]}